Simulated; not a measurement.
{"subject": "A step of wet etching: the Si–N bond of Si(OH)₃–NH₂, attacked in water by water, helped by H₃PO₄, with 3 further water molecules", "context": "The cluster is a free molecule that stands for one site of silicon nitride, with no lattice to hold it. The etchant is met in hot phosphoric acid. Clusters and etchants are crossed systematically, so this needn't be a workable etch, and one step's rate isn't a film's etch rate.", "cluster_smiles": "O[Si:1](O)(O)[NH2:2]", "etchant_smiles": "[OH2:3].OP(O)(O)=O", "numbered_atoms": "1 is the centre, 2 leaves it, and 3 or an atom like it attacks. Protons on N, O, S and halogens are free to move, so the names are of the starting forms.", "total_charge": 0, "method": {"search": "A learned potential (OrbMol-v2), with a correction for the solvent that we fitted to DFT, searched at random for the complexes, intermediates and saddles, with protons passing directly or by way of the other molecules. It kept only paths on which the named etchant breaks the named bond, though a water may bind the centre too, and which leave the cluster's other bonds whole. So an attack by another of the molecules, on another bond or on a capping group may be faster. Most of that search ran on a quicker network that we taught to copy the potential, which then refined the lowest. All structures are closed shells, so no path by way of radicals, or of the solid's own electrons and holes, was searched.", "structures_and_vibrations": "B3LYP-D4 in PySCF, in a C-PCM continuum of water with SMD's radii (but at least 2 Å for metals), then converged the lowest candidates, followed each saddle downhill to both its ends by relaxations in short steps, and gave the vibrations, by differences of its forces. Its basis is def2-SVP on H to F, and def2-TZVP on heavier atoms without the main groups' f functions, with diffuse functions on N, chalcogens and halogens. Every structure, vibration and energy here is from DFT or beyond. ", "energies": "Final energies are single points by PySCF, in the def2-TZVPD basis with density fitting, in SMD's continuum of water at 25 °C, with SMD18's radii for Br and I and at least 2 Å for each metal. Elements past Kr have def2's scalar-relativistic core potentials, and there is no other relativity, no spin–orbit coupling and no counterpoise correction. The second continuum is C-PCM, with 1.2 times the van der Waals radii (1.32 Å for H, and at least 2.4 Å for metals) and no surface tensions. The values in a vacuum are on the same structures. There most ions with two or more negative charges don't bind their last electrons, which only the basis holds in. CCSD(T) is a composite estimate of its basis limit in a vacuum, with ωB97M-V's solvation energy added: Hartree–Fock in quadruple zeta, MP2's correlation extrapolated from triple and quadruple zeta (both by PySCF), and Psi4's DLPNO-CCSD(T) less its local MP2 in triple zeta, with its normal cut-offs, but for a tight one on pairs and looser ones on triples. The bases are jun-cc-pV(n+d)Z for H, B to F and Al to Cl, cc-pwCVnZ for the d block, and aug-cc-pwCVnZ less its highest diffuse shell for the heavier p block, with core potentials from Cu on. The d block's outer cores and the heavier p block's d shells are correlated, and other cores are frozen. On 14 small reactions of ours, the local approximation was 0.014 eV (0.6% of their mean size) from canonical CCSD(T) on average, and at most 0.04 eV (3%), and bound every complex a little too weakly.", "charges_and_bond_orders": "Charges, Wiberg's bond orders (both in intrinsic atomic orbitals) and frontier levels are ωB97M-V's in SMD. Atoms are numbered by their lines in that point's own structure, and angles are in degrees.", "free_energies": "A free energy adds to each method's energy the zero-point and thermal terms of a rigid rotor and harmonic oscillator, with Grimme's free-rotor entropy for soft modes, at 1 mol/L. Each state is the lowest arrangement that was found for it, with no symmetry number or entropy of conformers, so values are for one bond. Changes of conformer and of hydrogen bonds, the moves of protons away from an intermediate's centre or within the reactants' and products' complexes, and a metal's uptake of water are all taken to be fast.", "barriers_and_rates": "The barrier is the largest rise in free energy along the path, from the separate reactants, their complex, or any intermediate that is reached before that rise's top. B3LYP-D4, with estimated thermal terms, judges which minima off the path are so reached. But where such a minimum seemed deep enough to raise the barrier, and its way in lay within about 30 kJ/mol of that top, ωB97M-V at 25 °C settles it for all methods. Every method's barrier is along the path that is lowest by ωB97M-V, which needn't be its own lowest. Rates are Eyring's, with no tunnelling or recrossing. The continuum is that of pure water at 25 °C at every temperature, which is a rough stand-in for a hot or concentrated bath, and its own entropy is counted in the energy. Bringing molecules together costs a gas's entropy here, so a barrier from the separate reactants probably grows too fast with temperature, by roughly 15 kJ/mol in 100 K, and these rates give no reliable activation energy. One sort of minimum off the path doesn't count towards the barrier: one with another of the molecules on its centre, if breaking the named bond from there was found to be clearly easier than returning to the path."}, "known_errors": "These calculations missed their check against measurements, in every method. On 31 measured rates of molecules in water, ωB97M-V's barriers are 13 kJ/mol (17%) off on average, which is over a hundredfold in rate. It orders 49 of 53 clearly different pairs of molecules' rates rightly, but its differences are about as far off as the measured ones are large. Against 19 etch rates of Si, Ge and their compounds, each taken as one site's barrier, it's 27 kJ/mol (30%) off, and orders only 16 of 21 clear pairs rightly, so it doesn't predict selectivities. Its 22 activation energies are 30 kJ/mol (51%) too low on average. No molecule tested an oxidation, fluoride's attack on Si, or any bond of Si or Ge but Si–O, and nothing tested HfO₂, ZrO₂, a low-k film or any III–V compound but AlN. For Si–N bonds, ωB97M-V's barriers are 38 kJ/mol (40%) too low on average against six etch rates of silicon nitride, and they wrongly make it faster than silica in dilute HF. Water's own path also runs in such a bath, so a barrier above water's doesn't mean that this etchant slows the step. In our own tests, three new searches in place of the one, with an earlier and less thorough way of following them up, moved 102 barriers by 4 kJ/mol (6%) on average, 13 of them by over 10, and by at most 26. Converging and vibrating the structures again in a triple-zeta basis on every atom moved 21 smaller cases' barriers by 1.2 kJ/mol (1.4%) on average, and by at most 4. The forces leave out the grid's response. Adding it, on a finer grid, moved 34 structures' free energies by 0.3 kJ/mol on average (0.4% of a typical barrier), and by at most 3.", "separate_reactants": {"about": "The zero of every level is the cluster alone at 1 mol/L, and the etchant together with its waters at 1 mol/L, each in the continuum.", "cluster": {"centre": "Si2", "centre's_charge": 1.91, "centre's_neighbours": [{"atoms": "Si2–N1", "group": "NH₂, which leaves", "length_ang": 1.694, "bond_order": 0.83, "charge": -1.07, "hydrogen_bonds_accepted": 0}, {"atoms": "Si2–O3", "group": "OH", "length_ang": 1.649, "bond_order": 0.73, "charge": -0.92, "hydrogen_bonds_accepted": 0, "angle_from_the_leaving_atom": 118}, {"atoms": "Si2–O4", "group": "OH", "length_ang": 1.646, "bond_order": 0.74, "charge": -0.92, "hydrogen_bonds_accepted": 0, "angle_from_the_leaving_atom": 104}, {"atoms": "Si2–O5", "group": "OH", "length_ang": 1.644, "bond_order": 0.73, "charge": -0.92, "hydrogen_bonds_accepted": 0, "angle_from_the_leaving_atom": 111}], "highest_filled_eV": -10.012, "lowest_empty_eV": 0.642}, "etchant_with_its_waters": {"molecules": "H₃PO₄ + 4 H₂O", "highest_filled_eV": -11.133}}, "mechanism": "associative: the centre takes a new group, and the bond breaks afterwards", "lowest_path_found": [{"point": "the reactants' complex", "molecules": "SiH₆NO₃⁺ + H₂PO₄⁻ + 4 H₂O", "free_energy_at_25_C_kJ_per_mol": {"ωB97M-V": -10.2, "PBE0-D3(BJ)": -21.3, "r²SCAN-D4": -23.8, "LC-ωPBE-D3(BJ)": -12.0, "CCSD(T)": -5.8, "ωB97M-V in C-PCM": -14.1}, "energy_without_thermal_terms_by_ωB97M-V_kJ_per_mol": -82.2, "centre": "Si2", "centre's_charge": 1.95, "centre's_neighbours": [{"atoms": "Si2–N5", "group": "NH₃, which leaves", "length_ang": 1.818, "bond_order": 0.54, "charge": -0.82, "hydrogen_bonds_accepted": 0}, {"atoms": "Si2–O1", "group": "OH", "length_ang": 1.609, "bond_order": 0.82, "charge": -0.94, "hydrogen_bonds_accepted": 0, "angle_from_the_leaving_atom": 107}, {"atoms": "Si2–O3", "group": "OH", "length_ang": 1.623, "bond_order": 0.79, "charge": -0.91, "hydrogen_bonds_accepted": 0, "angle_from_the_leaving_atom": 100}, {"atoms": "Si2–O4", "group": "OH", "length_ang": 1.609, "bond_order": 0.82, "charge": -0.94, "hydrogen_bonds_accepted": 0, "angle_from_the_leaving_atom": 107}]}, {"point": "saddle 1", "what": "Between the two ends of its descents, Si2–O14 forms.", "unstable_mode_per_cm": "68i", "that_mode_mostly_changes": ["Si2–O14"], "free_energy_at_25_C_kJ_per_mol": {"ωB97M-V": 21.2, "PBE0-D3(BJ)": 16.8, "r²SCAN-D4": 11.6, "LC-ωPBE-D3(BJ)": 21.4, "CCSD(T)": 28.7, "ωB97M-V in C-PCM": 24.8}, "energy_without_thermal_terms_by_ωB97M-V_kJ_per_mol": -56.5, "centre": "Si2", "centre's_charge": 1.91, "centre's_neighbours": [{"atoms": "Si2–N5", "group": "NH₃, which leaves", "length_ang": 1.835, "bond_order": 0.55, "charge": -0.78, "hydrogen_bonds_accepted": 0}, {"atoms": "Si2–O1", "group": "OH", "length_ang": 1.619, "bond_order": 0.79, "charge": -0.9, "hydrogen_bonds_accepted": 1, "angle_from_the_leaving_atom": 100}, {"atoms": "Si2–O3", "group": "OH", "length_ang": 1.617, "bond_order": 0.79, "charge": -0.9, "hydrogen_bonds_accepted": 1, "angle_from_the_leaving_atom": 101}, {"atoms": "Si2–O4", "group": "OH", "length_ang": 1.622, "bond_order": 0.8, "charge": -0.9, "hydrogen_bonds_accepted": 0, "angle_from_the_leaving_atom": 100}, {"atoms": "Si2–O14", "group": "OH₂", "length_ang": 2.814, "bond_order": 0.08, "charge": -0.8, "hydrogen_bonds_accepted": 0, "angle_from_the_leaving_atom": 172}]}, {"point": "intermediate 1", "what": "an adduct", "molecules": "SiH₈NO₄⁺ + H₂PO₄⁻ + 3 H₂O", "free_energy_at_25_C_kJ_per_mol": {"ωB97M-V": 0.9, "PBE0-D3(BJ)": -2.6, "r²SCAN-D4": -10.0, "LC-ωPBE-D3(BJ)": -2.4, "CCSD(T)": 6.3, "ωB97M-V in C-PCM": 11.8}, "energy_without_thermal_terms_by_ωB97M-V_kJ_per_mol": -86.4, "centre": "Si2", "centre's_charge": 1.87, "centre's_neighbours": [{"atoms": "Si2–N5", "group": "NH₃, which leaves", "length_ang": 1.927, "bond_order": 0.46, "charge": -0.76, "hydrogen_bonds_accepted": 0}, {"atoms": "Si2–O1", "group": "OH", "length_ang": 1.657, "bond_order": 0.72, "charge": -0.89, "hydrogen_bonds_accepted": 1, "angle_from_the_leaving_atom": 88}, {"atoms": "Si2–O3", "group": "OH", "length_ang": 1.672, "bond_order": 0.68, "charge": -0.88, "hydrogen_bonds_accepted": 1, "angle_from_the_leaving_atom": 88}, {"atoms": "Si2–O4", "group": "OH", "length_ang": 1.652, "bond_order": 0.74, "charge": -0.91, "hydrogen_bonds_accepted": 0, "angle_from_the_leaving_atom": 88}, {"atoms": "Si2–O14", "group": "OH₂", "length_ang": 1.856, "bond_order": 0.46, "charge": -0.73, "hydrogen_bonds_accepted": 0, "angle_from_the_leaving_atom": 177}]}, {"point": "saddle 2", "what": "Between the two ends of its descents, H15 moves from O14 to O7.", "unstable_mode_per_cm": "639i", "that_mode_mostly_changes": ["O14–H15", "O7–H15"], "free_energy_at_25_C_kJ_per_mol": {"ωB97M-V": -5.4, "PBE0-D3(BJ)": -10.4, "r²SCAN-D4": -19.1, "LC-ωPBE-D3(BJ)": -9.1, "CCSD(T)": -0.4, "ωB97M-V in C-PCM": -0.5}, "energy_without_thermal_terms_by_ωB97M-V_kJ_per_mol": -80.9, "note": "By ωB97M-V, with the thermal terms, it lies under a neighbouring minimum, and so is no barrier from that side.", "centre": "Si2", "centre's_charge": 1.86, "centre's_neighbours": [{"atoms": "Si2–N5", "group": "NH₃, which leaves", "length_ang": 1.964, "bond_order": 0.44, "charge": -0.76, "hydrogen_bonds_accepted": 0}, {"atoms": "Si2–O1", "group": "OH", "length_ang": 1.662, "bond_order": 0.73, "charge": -0.91, "hydrogen_bonds_accepted": 0, "angle_from_the_leaving_atom": 86}, {"atoms": "Si2–O3", "group": "OH", "length_ang": 1.664, "bond_order": 0.71, "charge": -0.91, "hydrogen_bonds_accepted": 1, "angle_from_the_leaving_atom": 87}, {"atoms": "Si2–O4", "group": "OH", "length_ang": 1.668, "bond_order": 0.69, "charge": -0.89, "hydrogen_bonds_accepted": 1, "angle_from_the_leaving_atom": 91}, {"atoms": "Si2–O14", "group": "OH", "length_ang": 1.812, "bond_order": 0.5, "charge": -0.78, "hydrogen_bonds_accepted": 1, "angle_from_the_leaving_atom": 178}], "other_changing_bonds": [{"atoms": "O7–H15", "length_ang": 1.19, "bond_order": 0.43}, {"atoms": "O14–H15", "length_ang": 1.22, "bond_order": 0.4}]}, {"point": "intermediate 2", "what": "an adduct", "molecules": "SiH₇NO₄ + H₃PO₄ + 3 H₂O", "free_energy_at_25_C_kJ_per_mol": {"ωB97M-V": -5.3, "PBE0-D3(BJ)": -8.8, "r²SCAN-D4": -16.2, "LC-ωPBE-D3(BJ)": -7.7, "CCSD(T)": -1.6, "ωB97M-V in C-PCM": -2.7}, "energy_without_thermal_terms_by_ωB97M-V_kJ_per_mol": -86.1, "centre": "Si2", "centre's_charge": 1.86, "centre's_neighbours": [{"atoms": "Si2–N5", "group": "NH₃, which leaves", "length_ang": 1.984, "bond_order": 0.42, "charge": -0.76, "hydrogen_bonds_accepted": 0}, {"atoms": "Si2–O1", "group": "OH", "length_ang": 1.667, "bond_order": 0.69, "charge": -0.91, "hydrogen_bonds_accepted": 1, "angle_from_the_leaving_atom": 86}, {"atoms": "Si2–O3", "group": "OH", "length_ang": 1.669, "bond_order": 0.72, "charge": -0.91, "hydrogen_bonds_accepted": 0, "angle_from_the_leaving_atom": 85}, {"atoms": "Si2–O4", "group": "OH", "length_ang": 1.682, "bond_order": 0.67, "charge": -0.88, "hydrogen_bonds_accepted": 1, "angle_from_the_leaving_atom": 90}, {"atoms": "Si2–O14", "group": "OH", "length_ang": 1.763, "bond_order": 0.56, "charge": -0.85, "hydrogen_bonds_accepted": 1, "angle_from_the_leaving_atom": 178}]}, {"point": "saddle 3", "what": "Between the two ends of its descents, Si2–N5 breaks.", "unstable_mode_per_cm": "112i", "that_mode_mostly_changes": ["Si2–N5"], "free_energy_at_25_C_kJ_per_mol": {"ωB97M-V": 3.9, "PBE0-D3(BJ)": 2.4, "r²SCAN-D4": -3.3, "LC-ωPBE-D3(BJ)": 6.0, "CCSD(T)": 8.5, "ωB97M-V in C-PCM": -1.5}, "energy_without_thermal_terms_by_ωB97M-V_kJ_per_mol": -62.9, "centre": "Si2", "centre's_charge": 1.9, "centre's_neighbours": [{"atoms": "Si2–N5", "group": "NH₃, which leaves", "length_ang": 2.507, "bond_order": 0.2, "charge": -0.82, "hydrogen_bonds_accepted": 0}, {"atoms": "Si2–O1", "group": "OH", "length_ang": 1.686, "bond_order": 0.64, "charge": -0.87, "hydrogen_bonds_accepted": 1, "angle_from_the_leaving_atom": 178}, {"atoms": "Si2–O3", "group": "OH", "length_ang": 1.657, "bond_order": 0.7, "charge": -0.88, "hydrogen_bonds_accepted": 1, "angle_from_the_leaving_atom": 82}, {"atoms": "Si2–O4", "group": "OH", "length_ang": 1.643, "bond_order": 0.76, "charge": -0.9, "hydrogen_bonds_accepted": 0, "angle_from_the_leaving_atom": 82}, {"atoms": "Si2–O14", "group": "OH", "length_ang": 1.641, "bond_order": 0.73, "charge": -0.88, "hydrogen_bonds_accepted": 1, "angle_from_the_leaving_atom": 82}]}, {"point": "the products' complex", "molecules": "SiH₄O₄ + H₂PO₄⁻ + NH₄⁺ + 3 H₂O", "free_energy_at_25_C_kJ_per_mol": {"ωB97M-V": -64.1, "PBE0-D3(BJ)": -71.1, "r²SCAN-D4": -78.2, "LC-ωPBE-D3(BJ)": -65.5, "CCSD(T)": -60.8, "ωB97M-V in C-PCM": -66.4}, "energy_without_thermal_terms_by_ωB97M-V_kJ_per_mol": -135.2, "centre": "Si2", "centre's_charge": 1.95, "centre's_neighbours": [{"atoms": "Si2–N5", "group": "NH₄, which leaves", "length_ang": 7.919, "bond_order": 0, "charge": -0.62, "hydrogen_bonds_accepted": 0}, {"atoms": "Si2–O1", "group": "OH", "length_ang": 1.634, "bond_order": 0.73, "charge": -0.91, "hydrogen_bonds_accepted": 1}, {"atoms": "Si2–O3", "group": "OH", "length_ang": 1.635, "bond_order": 0.76, "charge": -0.91, "hydrogen_bonds_accepted": 0}, {"atoms": "Si2–O4", "group": "OH", "length_ang": 1.627, "bond_order": 0.78, "charge": -0.94, "hydrogen_bonds_accepted": 0}, {"atoms": "Si2–O14", "group": "OH", "length_ang": 1.647, "bond_order": 0.71, "charge": -0.9, "hydrogen_bonds_accepted": 1}], "imaginary_modes_counted_as_real_per_cm": ["31i"]}], "barrier": {"at_25_C_kJ_per_mol": {"ωB97M-V": 31.4, "PBE0-D3(BJ)": 38.1, "r²SCAN-D4": 35.4, "LC-ωPBE-D3(BJ)": 33.4, "CCSD(T)": 34.5, "ωB97M-V in C-PCM": 38.9}, "range_over_the_methods_kJ_per_mol": 7.5, "that_range_as_percent_of_ωB97M-V's_barrier": 24, "by_ωB97M-V_it_runs": "from the reactants' complex to saddle 1", "its_parts_by_ωB97M-V_kJ_per_mol": {"energy_in_a_vacuum": 132.3, "the_continuum": -106.5, "zero_point_energy": 3.7, "thermal_enthalpy": -1.9, "minus_T_times_entropy": 3.8}, "the_same_rise_by_the_structures'_B3LYP-D4_kJ_per_mol": 30.0}, "rates": [{"celsius": 25, "barrier_by_ωB97M-V_kJ_per_mol": 31.4, "log10_of_the_rate_per_second_with_1_mol_per_L_of_etchant": {"ωB97M-V": 7.3, "PBE0-D3(BJ)": 6.1, "r²SCAN-D4": 6.6, "LC-ωPBE-D3(BJ)": 6.9, "CCSD(T)": 6.8, "ωB97M-V in C-PCM": 6.0}, "log10_of_the_dilute_rate_constant_from_the_separate_reactants_by_ωB97M-V_L_per_mol_s": 9.1}, {"celsius": 80, "barrier_by_ωB97M-V_kJ_per_mol": 32.9, "log10_of_the_rate_per_second_with_1_mol_per_L_of_etchant": {"ωB97M-V": 8.0, "PBE0-D3(BJ)": 7.1, "r²SCAN-D4": 7.5, "LC-ωPBE-D3(BJ)": 7.8, "CCSD(T)": 6.9, "ωB97M-V in C-PCM": 7.0}}, {"celsius": 160, "barrier_by_ωB97M-V_kJ_per_mol": 50.2, "log10_of_the_rate_per_second_with_1_mol_per_L_of_etchant": {"ωB97M-V": 6.9, "PBE0-D3(BJ)": 7.4, "r²SCAN-D4": 8.1, "LC-ωPBE-D3(BJ)": 6.9, "CCSD(T)": 6.0, "ωB97M-V in C-PCM": 6.5}}], "other_minima": [{"point": "intermediate 3", "what": "an adduct", "molecules": "SiH₈PNO₇ + 4 H₂O", "free_energy_at_25_C_kJ_per_mol": {"ωB97M-V": -28.7, "PBE0-D3(BJ)": -30.2, "r²SCAN-D4": -34.8, "LC-ωPBE-D3(BJ)": -31.3, "CCSD(T)": -24.1, "ωB97M-V in C-PCM": -29.0}, "energy_without_thermal_terms_by_ωB97M-V_kJ_per_mol": -109.4, "centre": "Si2", "centre's_charge": 1.86, "centre's_neighbours": [{"atoms": "Si2–N5", "group": "NH₃, which leaves", "length_ang": 1.956, "bond_order": 0.42, "charge": -0.77, "hydrogen_bonds_accepted": 0}, {"atoms": "Si2–O1", "group": "OH", "length_ang": 1.678, "bond_order": 0.68, "charge": -0.9, "hydrogen_bonds_accepted": 1, "angle_from_the_leaving_atom": 87}, {"atoms": "Si2–O3", "group": "OH", "length_ang": 1.668, "bond_order": 0.71, "charge": -0.92, "hydrogen_bonds_accepted": 0, "angle_from_the_leaving_atom": 86}, {"atoms": "Si2–O4", "group": "OH", "length_ang": 1.648, "bond_order": 0.75, "charge": -0.94, "hydrogen_bonds_accepted": 0, "angle_from_the_leaving_atom": 88}, {"atoms": "Si2–O10", "group": "O(P)", "length_ang": 1.805, "bond_order": 0.5, "charge": -0.98, "hydrogen_bonds_accepted": 0, "angle_from_the_leaving_atom": 177}]}], "ways_into_side_wells": [{"from": "the reactants' complex", "to": "intermediate 3", "point": "saddle 4", "what": "Between the two ends of its descents, Si2–O10 forms.", "unstable_mode_per_cm": "62i", "that_mode_mostly_changes": ["Si2–O10"], "free_energy_at_25_C_kJ_per_mol": {"ωB97M-V": 7.2, "PBE0-D3(BJ)": 4.4, "r²SCAN-D4": -2.8, "LC-ωPBE-D3(BJ)": 7.4, "CCSD(T)": 13.7, "ωB97M-V in C-PCM": 9.7}, "energy_without_thermal_terms_by_ωB97M-V_kJ_per_mol": -66.3, "centre": "Si2", "centre's_charge": 1.91, "centre's_neighbours": [{"atoms": "Si2–N5", "group": "NH₃, which leaves", "length_ang": 1.844, "bond_order": 0.53, "charge": -0.78, "hydrogen_bonds_accepted": 0}, {"atoms": "Si2–O1", "group": "OH", "length_ang": 1.639, "bond_order": 0.75, "charge": -0.91, "hydrogen_bonds_accepted": 1, "angle_from_the_leaving_atom": 98}, {"atoms": "Si2–O3", "group": "OH", "length_ang": 1.612, "bond_order": 0.82, "charge": -0.93, "hydrogen_bonds_accepted": 0, "angle_from_the_leaving_atom": 100}, {"atoms": "Si2–O4", "group": "OH", "length_ang": 1.612, "bond_order": 0.81, "charge": -0.93, "hydrogen_bonds_accepted": 0, "angle_from_the_leaving_atom": 101}, {"atoms": "Si2–O10", "group": "O(P)", "length_ang": 2.671, "bond_order": 0.1, "charge": -1.07, "hydrogen_bonds_accepted": 0, "angle_from_the_leaving_atom": 169}]}], "net_reaction": {"about": "That bond's reaction with the neutral reagent, between separate molecules in the continuum with no explicit water, each at 1 mol/L but for water, which is pure. Against eight measured equilibria, ωB97M-V's net reactions are 28 kJ/mol (109%) too favourable for the four in which HF replaces a borate's OH, and 6 (47%) off on average for the rest.", "smiles": "N[Si](O)(O)O + O >> N + O[Si](O)(O)O", "free_energy_at_25_C_kJ_per_mol": {"ωB97M-V": -44.4, "PBE0-D3(BJ)": -42.2, "r²SCAN-D4": -47.3, "LC-ωPBE-D3(BJ)": -41.1, "CCSD(T)": -44.9, "ωB97M-V in C-PCM": -50.0}, "energy_without_thermal_terms_by_ωB97M-V_kJ_per_mol": -36.4}, "other_saddles_or_held_points": {"about": "These are the structures' own B3LYP-D4 energies, with no thermal terms, above the reactants' complex. None is on the paths above.", "list": [{"between": ["the reactants' complex", "intermediate 2"], "is_a_saddle": true, "energy_kJ_per_mol": 37.0, "changing_bonds_ang": ["Si–O 2.18", "O–H 1.58"]}, {"between": ["the products' complex", "intermediate 1"], "is_a_saddle": true, "energy_kJ_per_mol": 41.4, "changing_bonds_ang": ["Si–N 2.48", "O–H 1.11", "O–H 1.03", "O–H 1.32", "O–H 1.52"]}]}, "starts_in_the_search": 10247, "doubts": ["Some of these results are doubtful; see the notes after them."], "series": ["Si–NH₂, with NH₂ or OH on the centre, in which what changes is the number of OH groups on the centre", "Si(OH)₃ bound to N, in which what changes is the group that leaves", "M(OH)₃–NH₂, in which what changes is the element M", "Si(OH)₃–NH₂ with each etchant"], "structures_ang": {"the separate cluster": ["N -0.417 1.092 0.897", "Si 0.075 -0.104 -0.197", "O 1.586 -0.743 -0.027", "O -1.065 -1.280 -0.042", "O 0.206 0.508 -1.717", "H -0.840 0.843 1.788", "H 0.068 1.985 0.951", "H 1.810 -1.150 0.822", "H -0.874 -2.156 -0.409", "H -0.549 1.004 -2.066"], "the reactants' complex": ["O -2.261 0.444 -0.911", "Si -2.550 0.418 0.672", "O -4.121 0.608 1.036", "O -1.860 -0.792 1.477", "N -1.874 1.962 1.353", "O 1.353 1.433 -1.708", "O 1.907 -2.231 -1.444", "P 0.381 -2.018 -1.082", "O -0.296 -3.364 -1.619", "O 0.173 -2.018 0.413", "O -0.172 -0.819 -1.821", "O 0.827 2.040 0.945", "O 3.331 -0.198 -0.631", "O 1.909 -0.381 1.754", "H -1.463 -0.047 -1.286", "H -4.764 -0.086 0.827", "H -1.077 -1.285 1.075", "H -2.282 2.800 0.917", "H -2.035 2.054 2.365", "H 1.298 1.982 -2.505", "H 0.766 0.651 -1.861", "H 2.511 -1.463 -1.158", "H -0.324 -3.442 -2.588", "H -0.819 2.017 1.202", "H 1.213 1.223 1.337", "H 0.996 1.942 -0.021", "H 3.015 -0.203 0.301", "H 2.798 0.511 -1.057", "H 2.137 -0.689 2.644", "H 1.283 -1.047 1.375"], "saddle 1": ["O -0.811 0.845 -1.583", "Si -1.813 0.014 -0.620", "O -1.086 -0.984 0.424", "O -3.192 0.729 -0.154", "N -2.483 -1.186 -1.835", "O 1.037 2.302 -0.453", "O 1.245 -2.180 -0.456", "P 2.225 -1.131 -1.179", "O 1.419 -0.644 -2.486", "O 3.420 -1.886 -1.647", "O 2.430 0.059 -0.264", "O -0.257 -0.186 2.751", "O 2.389 -0.135 2.414", "O -1.152 1.997 1.264", "H -0.164 1.518 -1.203", "H -0.810 -0.707 1.357", "H -3.061 1.457 0.479", "H -1.749 -1.782 -2.241", "H -2.949 -0.723 -2.628", "H 1.499 2.993 -0.950", "H 1.656 1.519 -0.392", "H 0.416 -1.783 -0.092", "H 0.624 -0.100 -2.287", "H -3.178 -1.824 -1.421", "H -0.530 -0.652 3.556", "H 0.742 -0.220 2.716", "H 2.866 -0.936 2.678", "H 2.450 -0.109 1.421", "H -0.332 2.319 0.840", "H -0.847 1.416 1.990"], "intermediate 1": ["O -0.207 0.940 -0.911", "Si -1.484 -0.074 -0.617", "O -1.150 -1.708 -0.493", "O -3.029 0.512 -0.618", "N -1.639 -0.328 -2.521", "O 1.543 1.812 0.993", "O 1.469 -2.475 -0.993", "P 2.534 -1.284 -0.808", "O 2.090 -0.170 -1.879", "O 3.866 -1.808 -1.218", "O 2.387 -0.704 0.585", "O 0.454 -1.349 2.281", "O -0.825 2.410 2.262", "O -1.376 0.096 1.229", "H 0.290 1.351 -0.161", "H -1.257 -2.132 0.373", "H -3.421 0.715 0.244", "H -1.816 0.554 -3.012", "H -2.408 -0.961 -2.763", "H 2.177 2.443 0.622", "H 1.953 0.911 0.883", "H 0.529 -2.225 -0.815", "H 1.248 0.291 -1.634", "H -0.789 -0.727 -2.932", "H 0.725 -1.047 3.161", "H 1.229 -1.161 1.678", "H 0.090 2.373 1.898", "H -1.238 3.184 1.849", "H -0.652 -0.467 1.699", "H -1.291 1.029 1.619"], "saddle 2": ["O -2.136 1.531 1.971", "Si -1.010 0.915 0.917", "O -1.293 0.847 -0.722", "O 0.525 0.514 1.431", "N -0.472 2.782 0.632", "O -1.928 -1.460 -2.011", "O -0.389 -2.541 0.019", "P 1.149 -2.715 0.076", "O 1.763 -2.072 -1.238", "O 1.633 -4.112 0.191", "O 1.662 -1.853 1.307", "O 2.573 1.743 0.169", "O 1.210 0.450 -1.877", "O -1.515 -0.795 1.239", "H -0.934 -1.692 0.649", "H -1.646 0.009 -1.115", "H 1.287 1.055 1.098", "H -0.128 3.225 1.489", "H -1.268 3.344 0.313", "H -2.648 0.893 2.489", "H -1.378 -2.024 -1.423", "H 1.266 0.629 -2.828", "H 1.506 -1.126 -1.457", "H 0.262 2.892 -0.075", "H 2.274 1.322 -0.669", "H 3.415 1.313 0.384", "H 0.289 0.679 -1.607", "H -2.826 -1.817 -1.934", "H -2.464 -0.984 1.179", "H 1.222 -0.953 1.401"], "intermediate 2": ["O -1.422 0.701 -0.406", "Si -1.007 0.495 1.195", "O -2.046 0.821 2.460", "O 0.622 0.231 1.519", "N -0.682 2.453 1.207", "O 2.466 1.839 0.361", "O -0.174 -2.645 -0.555", "P 1.397 -2.554 -0.615", "O 1.764 -1.568 -1.790", "O 2.047 -3.862 -0.847", "O 1.859 -1.905 0.743", "O -2.188 -1.356 -2.043", "O 0.934 0.925 -1.776", "O -1.359 -1.232 1.158", "H -0.660 -2.078 0.178", "H -2.563 0.067 2.779", "H 1.281 0.928 1.276", "H -0.017 2.759 0.491", "H -0.324 2.786 2.107", "H -1.773 -0.071 -0.916", "H 2.026 1.661 -0.501", "H 0.022 0.947 -1.392", "H 1.408 -0.623 -1.759", "H -1.554 2.961 1.033", "H -2.016 -1.082 -2.957", "H -1.444 -1.945 -1.809", "H 0.869 1.312 -2.663", "H 2.456 2.803 0.460", "H -1.281 -1.693 2.006", "H 1.357 -1.075 1.057"], "saddle 3": ["O -1.835 0.428 -1.541", "Si -1.758 -0.500 -0.136", "O -0.949 -1.815 -0.737", "O -3.371 -0.651 0.135", "N -1.636 -1.817 1.994", "O 1.345 -1.187 -2.112", "O 0.005 1.937 -2.590", "P 1.112 2.387 -1.566", "O 0.398 2.654 -0.185", "O 1.851 3.583 -2.019", "O 2.060 1.142 -1.351", "O 0.886 -0.140 2.577", "O 3.105 0.659 1.223", "O -0.865 0.562 0.741", "H -2.474 0.152 -2.214", "H -0.792 -2.565 -0.146", "H -3.663 -1.205 0.872", "H -0.665 -1.936 2.293", "H -2.064 -2.746 1.978", "H 1.140 -1.198 -3.060", "H 1.733 0.219 -1.672", "H -0.715 1.331 -2.211", "H -0.116 1.867 0.186", "H -2.099 -1.295 2.742", "H 0.830 0.377 3.395", "H 1.729 0.148 2.139", "H 3.781 -0.029 1.128", "H 2.794 0.837 0.309", "H 0.508 -1.457 -1.661", "H -0.273 0.256 1.489"], "the products' complex": ["O -2.173 0.808 0.310", "Si -1.934 2.327 -0.242", "O -3.166 3.358 0.062", "O -0.587 2.914 0.457", "N 3.573 -2.570 2.657", "O 0.682 0.864 -2.362", "O -0.275 -0.251 1.858", "P 1.188 -0.189 1.216", "O 1.349 -1.527 0.360", "O 2.177 -0.296 2.342", "O 1.281 1.022 0.314", "O -2.763 -1.213 -1.242", "O -0.136 -1.626 -1.861", "O -1.832 2.193 -1.880", "H -1.000 0.120 1.280", "H -3.272 3.721 0.954", "H 3.015 -1.667 2.537", "H 4.239 -2.476 3.432", "H 4.091 -2.776 1.795", "H -2.478 0.074 -0.310", "H -0.160 1.362 -2.376", "H 0.138 -2.283 -2.519", "H 0.781 -1.596 -0.460", "H 2.937 -3.351 2.856", "H -3.258 -0.984 -2.044", "H -1.850 -1.437 -1.552", "H 0.163 -0.737 -2.206", "H 0.989 0.945 -1.426", "H -1.902 2.995 -2.419", "H 0.183 2.278 0.468"], "intermediate 3": ["O 1.263 -1.430 0.640", "Si 1.390 0.225 0.400", "O 1.623 1.194 1.738", "O 1.554 0.809 -1.133", "N 3.329 -0.032 0.427", "O 0.318 -1.845 3.269", "O -1.743 -0.510 2.339", "P -1.703 -0.201 0.797", "O -1.621 -1.636 0.129", "O -0.389 0.524 0.435", "O -2.911 0.580 0.413", "O -0.655 1.109 -2.722", "O -2.667 2.447 -1.526", "O -1.349 -1.511 -2.436", "H 0.410 -1.831 0.397", "H 0.810 1.581 2.093", "H 0.730 0.978 -1.649", "H 3.835 0.851 0.307", "H 3.656 -0.441 1.307", "H 0.895 -1.795 2.477", "H 0.795 -1.362 3.963", "H -0.960 -1.021 2.728", "H -1.531 -1.615 -0.891", "H 3.639 -0.655 -0.324", "H -1.386 1.666 -2.337", "H -0.492 1.456 -3.612", "H -2.783 1.811 -0.774", "H -2.376 3.275 -1.116", "H -0.597 -2.050 -2.726", "H -1.084 -0.572 -2.614"], "saddle 4": ["O 1.940 -1.304 1.215", "Si 1.893 0.053 0.297", "O 1.073 1.312 0.882", "O 1.923 -0.149 -1.302", "N 3.619 0.625 0.606", "O 0.251 -0.917 3.697", "O -1.959 -1.195 2.199", "P -1.658 -0.557 0.770", "O -2.997 -0.937 0.012", "O -0.460 -1.198 0.120", "O -1.525 0.953 0.912", "O -0.258 0.354 -2.763", "O -1.399 2.366 -1.398", "O -2.559 -1.168 -2.564", "H 1.123 -1.818 1.050", "H 0.069 1.260 0.930", "H 1.099 0.005 -1.848", "H 3.807 0.784 1.605", "H 4.322 -0.053 0.281", "H 0.983 -1.034 3.062", "H 0.384 -1.610 4.362", "H -1.174 -1.113 2.817", "H -2.875 -1.015 -0.989", "H 3.825 1.511 0.125", "H -0.665 1.158 -2.333", "H -0.013 0.630 -3.660", "H -1.524 1.883 -0.540", "H -2.293 2.566 -1.713", "H -3.227 -0.731 -3.115", "H -1.725 -0.659 -2.717"]}, "notes_on_the_results": {"doubts": ["A side branch leads to intermediate 3, with another of the molecules bound to the centre. By our calculation of a like case, in which that molecule is the etchant, breaking the named bond from there, or one like it, is easier than returning to the path. That rival reaction may well be the main one, and the barrier leaves its branch out."]}, "run_times": ["search by a learned potential (OrbMol-v2) plus a model of solvation (30 atoms): 717 s on 32 vCPUs (Intel Xeon).", "convergence of saddles, with the descents to their ends, by B3LYP-D4 in C-PCM water, in PySCF, 6 runs (30 atoms): 457 to 2,034 s each on 16 vCPUs (AMD EPYC).", "relaxation of the lowest candidates by B3LYP-D4 in C-PCM water, in PySCF, 6 runs (30 atoms): 55 to 800 s each on 16 vCPUs (AMD EPYC, Intel Xeon).", "vibrations by B3LYP-D4 in C-PCM water, in PySCF, 9 runs (30 atoms): 594 to 955 s each on 32 vCPUs (AMD EPYC).", "def2-TZVPD single points in PySCF, in four functionals in SMD water, and in ωB97M-V also in C-PCM and a vacuum, 13 runs (30 atoms): 722 to 1,027 s each on 8 vCPUs (AMD EPYC, Intel Xeon).", "search by a learned potential (OrbMol-v2) plus a model of solvation, 4 runs (3 to 10 atoms): 10 to 237 s each on 4 vCPUs (AMD EPYC).", "relaxation of the lowest candidates by B3LYP-D4 in C-PCM water, in PySCF, 4 runs (3 to 10 atoms): 17 to 100 s each on 4 vCPUs (AMD EPYC, Intel Xeon).", "vibrations by B3LYP-D4 in C-PCM water, in PySCF, 4 runs (3 to 10 atoms): 7 to 106 s each on 4 vCPUs (AMD EPYC).", "search by a learned potential (OrbMol-v2) plus a model of solvation, 2 runs (20 atoms): 369 to 636 s each on 16 vCPUs (AMD EPYC, Intel Xeon).", "relaxation of the lowest candidates by B3LYP-D4 in C-PCM water, in PySCF, 2 runs (20 atoms): 146 to 182 s each on 8 vCPUs (AMD EPYC).", "vibrations by B3LYP-D4 in C-PCM water, in PySCF, 2 runs (20 atoms): 343 to 352 s each on 16 vCPUs (AMD EPYC, Intel Xeon).", "def2-TZVPD single points in PySCF, in four functionals in SMD water, and in ωB97M-V also in C-PCM and a vacuum, 6 runs (3 to 20 atoms): 14 to 464 s each on 4 vCPUs (AMD EPYC, Intel Xeon)."]}